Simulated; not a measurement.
{"formula": "Sc4Ti3O12", "space_group": "P1", "property": "dielectric response", "method": {"name": "r²SCAN perturbation theory, at 0 K", "program": "dft", "known_error": "In our tests against measurements, in r²SCAN, electronic permittivities over 5, in transition metals' compounds, were typically 16% too high (12 crystals), and static ones from 20 to 40 were 16% off (20, mostly measured at room temperature)."}, "notes": ["The indices and the reflectance, at normal incidence, hold well below the gap and above the vibrations, and the polarisability is by Clausius and Mossotti's relation. A single permittivity is a mean over directions, and the single index and the reflectance follow from the mean electronic permittivity. The principal indices are listed lowest first, and the birefringence is their spread.", "Tensors have x along a and y in the plane of a and b, and a Born tensor is that of the atom at its site's listed position, with a row for each direction of the field. An element's sites are numbered in the structure's order.", "The listed frequencies are harmonic, at Γ and transverse, with each degenerate set given once. Stability away from Γ wasn't calculated.", "The static permittivity is for a cell that keeps its shape, so it leaves out any part from a piezoelectric strain.", "The remaining notes are on the crystal's structure and ground state.", "In a wide-gap oxide of Ti, V, Nb, Ta, Mo or W, the gap in r²SCAN is typically 0 to 15% below the measured edge of absorption, by our tests."], "caution": "Some of these results are doubtful; see the notes after them.", "structure": {"cell": {"a": 5.9, "b": 5.964, "c": 6.047, "alpha": 99.46, "beta": 99.46, "gamma": 99.23}, "sites": [["Sc", "1a", 0, 0, 0], ["Sc", "1a", 0.0885, 0.5581, 0.2518], ["Sc", "1a", 0.5379, 0.2988, 0.193], ["Sc", "1a", 0.6964, 0.826, 0.4801], ["Ti", "1a", 0.237, 0.0824, 0.5354], ["Ti", "1a", 0.3799, 0.6953, 0.8724], ["Ti", "1a", 0.7577, 0.3969, 0.7302], ["O", "1a", 0.0671, 0.5955, 0.8984], ["O", "1a", 0.2057, 0.261, 0.2992], ["O", "1a", 0.3012, 0.7737, 0.5581], ["O", "1a", 0.3524, 0.9964, 0.9846], ["O", "1a", 0.4299, 0.3697, 0.7609], ["O", "1a", 0.4641, 0.6295, 0.1807], ["O", "1a", 0.5731, 0.126, 0.4758], ["O", "1a", 0.7016, 0.7491, 0.8108], ["O", "1a", 0.8083, 0.2817, 0.022], ["O", "1a", 0.8169, 0.5037, 0.4577], ["O", "1a", 0.9669, 0.8691, 0.286], ["O", "1a", 0.987, 0.1101, 0.6848]], "relaxed_in": "r²SCAN", "starting_structure": "a calculated one from the Alexandria database"}, "values": {"static_permittivity": 30.1, "electronic_permittivity": 5.36, "ionic_permittivity": 24.8, "refractive_index": 2.31, "principal_refractive_indices": [2.276, 2.31, 2.357], "birefringence": 0.081, "reflectance_below_the_gap": 0.157, "electronic_polarisability_Å3_per_formula_unit": 28.7, "static_permittivity_tensor": [[29.6, 0.9, -1.9], [0.9, 31.5, -3.3], [-1.9, -3.3, 29.3]], "electronic_permittivity_tensor": [[5.42, 0.08, -0.08], [0.08, 5.4, -0.12], [-0.08, -0.12, 5.25]], "born_charges_e": [{"site": "Sc1", "mean": 3.96, "tensor": [[3.68, 0.1, 0.12], [-0.42, 3.73, -0.17], [0.24, -0.37, 4.47]]}, {"site": "Sc2", "mean": 4.0, "tensor": [[3.66, -0.12, -0.34], [-0.29, 4.31, 0.21], [-0.16, 0.24, 4.02]]}, {"site": "Sc3", "mean": 3.95, "tensor": [[3.66, 0.26, -0.38], [0.73, 3.97, 0.18], [-0.26, 0, 4.21]]}, {"site": "Sc4", "mean": 3.91, "tensor": [[4.07, 0.17, -0.05], [-0.41, 4.13, 0.05], [0.01, 0.21, 3.52]]}, {"site": "Ti1", "mean": 5.14, "tensor": [[5.43, 0.67, -0.15], [0.77, 5.42, -0.16], [0.08, -0.46, 4.56]]}, {"site": "Ti2", "mean": 5.87, "tensor": [[6.36, -0.71, -0.6], [-0.4, 5.86, -0.87], [-0.78, -0.18, 5.39]]}, {"site": "Ti3", "mean": 5.17, "tensor": [[5.29, 0.34, 0.59], [0.61, 4.91, -0.31], [0.19, -0.38, 5.3]]}, {"site": "O1", "mean": -2.71, "tensor": [[-3.91, -1.03, -0.27], [-1.16, -2.03, -0.02], [-0.34, -0.1, -2.19]]}, {"site": "O2", "mean": -2.65, "tensor": [[-2.06, 0.19, -0.18], [0.24, -3.23, 0.75], [-0.06, 0.9, -2.66]]}, {"site": "O3", "mean": -2.65, "tensor": [[-1.89, 0.44, -0.33], [0.42, -3.11, 0.5], [-0.29, 0.49, -2.96]]}, {"site": "O4", "mean": -2.69, "tensor": [[-2.32, 0.23, 0.1], [0.43, -3.6, -1.01], [0.19, -1.06, -2.15]]}, {"site": "O5", "mean": -2.63, "tensor": [[-3.01, -0.04, -0.02], [-0.16, -2.93, -0.81], [0.05, -0.92, -1.94]]}, {"site": "O6", "mean": -2.69, "tensor": [[-2.08, 0.26, -0.49], [0.19, -2.55, 0.43], [-0.36, 0.45, -3.43]]}, {"site": "O7", "mean": -2.6, "tensor": [[-2.73, -0.06, -0.22], [0.06, -2.9, -0.27], [0.03, -0.04, -2.19]]}, {"site": "O8", "mean": -2.65, "tensor": [[-3.34, -0.36, 0.2], [-0.31, -2.45, 0.09], [0.1, -0.1, -2.16]]}, {"site": "O9", "mean": -2.77, "tensor": [[-2.7, 0.21, 0.35], [0.17, -2.42, 0.64], [0.11, 0.38, -3.18]]}, {"site": "O10", "mean": -2.64, "tensor": [[-2.11, -0.29, 0.52], [-0.32, -2.55, 0.6], [0.43, 0.6, -3.26]]}, {"site": "O11", "mean": -2.63, "tensor": [[-2.36, -0.24, 0.28], [-0.22, -2.6, -0.05], [0.12, 0.27, -2.92]]}, {"site": "O12", "mean": -2.68, "tensor": [[-3.64, -0.02, 0.86], [0.06, -1.96, 0.22], [0.72, 0.07, -2.43]]}], "infrared_active_frequencies_cm-1": [108, 147, 158, 161, 172, 185, 198, 211, 221, 233, 240, 250, 254, 264, 268, 287, 297, 304, 315, 321, 329, 335, 351, 355, 367, 371, 381, 388, 403, 404, 409, 422, 433, 437, 445, 447, 462, 465, 469, 498, 518, 534, 541, 550, 552, 562, 575, 590, 622, 648, 670, 699, 721, 774], "permittivity_that_each_adds": [0.95, 1.4, 1.08, 2.47, 0.64, 0.57, 0.33, 0.96, 0.38, 0.7, 0.76, 0.48, 0.51, 0.95, 1.11, 0.63, 0.62, 1.63, 0.15, 0.37, 0.36, 0.21, 0.74, 0.12, 0.46, 0.95, 1.13, 0.66, 0.08, 0.02, 0.26, 0.38, 0.63, 0.46, 0.58, 0.16, 0.2, 0.14, 0.07, 0.04, 0.03, 0.04, 0.02, 0.01, 0.02, 0.03, 0.01, 0.02, 0.08, 0.01, 0.08, 0.03, 0.02, 0.02], "other_optical_frequencies_cm-1": [], "highest_polar_longitudinal_frequency_cm-1": 805}, "ground_state": {"method": "r²SCAN", "program": "dft", "energy_above_hull_meV_per_atom": 16, "magnetic_order": "none"}, "notes_on_the_results": {"notes": ["The k-mesh may be coarse for the vibrations. It wasn't refined further, since a small error in their forces would change the static permittivity by under 4%.", "Of the 24.8 that the ions add to the mean permittivity, 2.47 comes from the vibration at 161 cm⁻¹ (kinetic energy 40% Sc, 31% O and 29% Ti). The lowest vibration that adds 0.1 or more is at 108 cm⁻¹ (51% Ti, 33% O and 17% Sc), and adds 0.95. The polar vibrations' mean frequency, weighted by what each adds and taken over inverse squares, is 218 cm⁻¹.", "The lowest optical vibration's kinetic energy is 51% Ti, 33% O and 17% Sc, and the highest one's 98% O."]}, "run_times": {"this_property": ["r²SCAN DFPT Γ-point phonons, permittivity and Born charges with their ground state (19 atoms, 48 k-points, further k-points of its own for the field's response): 49 s on 16 vCPUs (AMD EPYC)."]}}